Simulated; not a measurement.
{"step": "acac* + O* → CH3C(O)CHC(CH2)O* + OH*", "abbreviations": {"acac": "acetylacetonate, C5H7O2"}, "face": "Ru(0001)", "about": "Part of a network of reactions for the thermal atomic layer deposition of Ru on itself. The slab was cut from the crystal at rev-vdW-DF2's lattice (a = 2.711, c = 4.276 Å), and is 6.4 Å thick, with its lowest 50% of atoms held. In rev-vdW-DF2's tests of this slab with Cl, CO and an adatom, a finer k-mesh than the energies' moved an energy of adsorption by up to 0.01 eV (0.5%), a wider cell (where the site was the same) by 0.01 eV (0.6%), and more held layers by 0.07 eV (3.3%), where the percentages are of those energies' mean size.", "method": "Plane-wave PAW DFT in our DFT code. rev-vdW-DF2 made the structures and vibrations, from starts that learned potentials proposed, and r²SCAN+rVV10, optB88-vdW and RPBE are single points on those structures. optB88-vdW is close kin to rev-vdW-DF2, so their agreement shows little, and RPBE has no dispersion, so it binds large fragments too weakly. A star marks what is adsorbed. Each fragment is alone in its cell on a clean face, where a film that grows is crowded and rough. Energies are electronic, with no zero-point energy unless they say so. The slab is Ru64, with its lowest 32 atoms held, in a cell of 1.02 nm² by 25 Å, with a dipole correction. Its k-mesh is 2×2 shifted for structures and 3×3 shifted for energies, which are extrapolated from a Gaussian smearing of 0.2 eV. Each energy had a search for lower electronic states. rev-vdW-DF2's also tested for a magnet, and the other methods have spin only where it found one. Wavenumbers are with the slab held still, so by the reduced mass the stretch of a bond to one of its atoms is too low, by up to about half where that atom is much the lighter. Reactants and products are each at their lowest found, and apart, from runs that aren't among those timed here. Atoms count as bonded within 1.22 times the sum of their covalent radii plus 0.1 Å, and hollows of different stacking aren't told apart.", "search": "The learned potential PET-MAD began 18 scans and 40 guesses with the bonds half made, and refined the lowest, which it also tried at 24 other places. Another learned potential climbed from 32 copies of the lowest tops. DFT tried 4 of the lowest paths, and a lower one may exist. Moves between sites and conformers are taken to be faster than the step. One calculator jumped between all these structures, which is the likely cause of any warning on its trajectory's energy.", "known_errors": ["Against 15 barriers of small molecules on Ru, Rh, Ir and NiAl, derived from measurements (three are those of functionals that match molecular beams, one of them RPBE), the mean absolute error was 0.41 eV (46% of the mean size) in rev-vdW-DF2, 0.50 (55%) in r²SCAN+rVV10, 0.35 (39%) in optB88-vdW and 0.16 (18%) in RPBE. On average rev-vdW-DF2 put the 7 from the gas 0.56 eV (77%) too low, the 5 splittings on the surface 0.29 eV (31%) too low and the 3 recombinations 0.28 eV (22%) too high. In rev-vdW-DF2, 29 differences between them of over 0.2 eV (0.87 on average) were 58% off, and 86% had the right sign. So rev-vdW-DF2 missed our pass mark (0.2 eV and 25%, with differences under 50% off and 85% right in sign). RPBE met it. Trends between faces are barely tested. No measured case had a halogen, a precursor or a large ligand, or was on Mo or a silicide.", "A random 162 steps were searched again on PET-MAD alone, about three times as hard and from another seed. In rev-vdW-DF2 its top was over 0.1 eV lower (about 14% of a typical barrier) in 24, and that much higher in 11. Only 10 of the lower ones were converged saddles that lead to the products, and those were at most 0.5 eV lower.", "As a test of the program alone, VASP made r²SCAN+rVV10 single points on the same structures for 1099 steps of smaller fragments without spin. Its barriers differed from our DFT code's by a mean 0.004 eV (0.6% of their mean size), and by at most 0.03."], "outcome": "The top is a saddle that was converged on DFT's forces, with a negative curvature along its mode. DFT relaxations from its two sides gave the structures before and after it. Those could stop at 0.05 eV/Å, so either may be a shelf and no true minimum.", "top_above_the_reactants_eV": {"rev-vdW-DF2": 1.3, "r²SCAN+rVV10": 1.3, "optB88-vdW": 1.4, "RPBE": 1.36, "range": "0.10 eV, 7% of their mean size (0.10 eV without RPBE)"}, "reaction_energy_eV": {"rev-vdW-DF2": 0.19, "r²SCAN+rVV10": 0.09, "optB88-vdW": 0.24, "RPBE": 0.25, "range": "0.16 eV, 83% of their mean size (0.15 eV without RPBE)", "signs": "agree"}, "rates": {"about": "By transition-state theory, at kT/h over the highest in free energy of the top and the two sides, with no tunnelling, diffusion or count of equivalent paths. Where two fragments meet, a constant is per site, and is to be multiplied by both coverages. The adsorbate's atoms vibrate harmonically on a rigid slab, with imaginary modes and those under 50 cm⁻¹ raised to that, which understates the entropy of what is loosely bound.", "°C": [200, 300, 400], "forward": {"rev-vdW-DF2_zero_point_change_to_the_top_eV": -0.2, "rev-vdW-DF2_prefactor_over_the_top_at_300_°C_per_s": "1.0e+13", "log10_rate_constant_per_s": {"rev-vdW-DF2": [1.2, 3.3, 4.8], "r²SCAN+rVV10": [1.2, 3.3, 4.8], "optB88-vdW": [0.1, 2.4, 4.0], "RPBE": [0.6, 2.8, 4.4], "range": [1.1, 0.9, 0.8], "range_without_RPBE": [1.1, 0.9, 0.8]}}, "backward": {"rev-vdW-DF2_zero_point_change_to_the_top_eV": -0.15, "rev-vdW-DF2_prefactor_over_the_top_at_300_°C_per_s": "4.8e+12", "log10_rate_constant_per_s": {"rev-vdW-DF2": [2.4, 4.2, 5.5], "r²SCAN+rVV10": [1.4, 3.4, 4.8], "optB88-vdW": [1.9, 3.8, 5.1], "RPBE": [2.5, 4.3, 5.6], "range": [1.1, 0.9, 0.8], "range_without_RPBE": [1.0, 0.8, 0.7]}}}, "in_rev-vdW-DF2": {"apart": {"acac*": "C to 1 Ru (×2); O to 2 Ru (×2); C to 2 Ru", "O*": "O to 3 Ru", "CH3C(O)CHC(CH2)O*": "C to 1 Ru (×2); O to 1 Ru (×2)", "OH*": "O to 3 Ru"}, "along_the_path": {"before": {"eV_against_the_top_on_the_structures_mesh": -0.78, "parting_C1–H3_Å": 1.16, "forming_H3–O15_Å": 2.65, "bonded": "H to 1 Ru (×2); O to 1 Ru (×2); C to 1 Ru; O to 3 Ru"}, "top": {"eV_against_the_top_on_the_structures_mesh": 0.0, "parting_C1–H3_Å": 1.44, "forming_H3–O15_Å": 1.39, "bonded": "C to 1 Ru (×3); H to 1 Ru (×2); O to 1 Ru (×2); O to 2 Ru"}, "after": {"eV_against_the_top_on_the_structures_mesh": -1.06, "parting_C1–H3_Å": 3.35, "forming_H3–O15_Å": 0.97, "bonded": "C to 1 Ru (×2); O to 1 Ru (×2); H to 1 Ru; O to 3 Ru"}}, "at_the_top": {"bonds_to_the_slab_Å": {"C1–Ru(s)": [2.31], "H3–Ru(s)": [1.98], "C5–Ru(s)": [2.53], "O6–Ru(s)": [2.04], "C7–Ru(s)": [2.19], "H13–Ru(s)": [2.0], "O14–Ru(s)": [2.06], "O15–Ru(s)": [2.04, 2.04]}, "own_bonds_Å": {"C1–C5": 1.48, "C5–O6": 1.32, "C5–C7": 1.47, "C7–C9": 1.44, "C9–C10": 1.51, "C10–H13": 1.15, "C9–O14": 1.31}, "bader_charge_e": -1.52, "bader_charges_e": {"C1": -0.22, "C5": 0.64, "O6": -1.04, "C7": -0.13, "C9": 0.68, "C10": -0.03, "O14": -1.06, "O15": -0.91}, "work_function_eV": {"clean": 5.3, "with_it": 4.58}, "d_band_centre_of_the_bonded_atoms_when_clean_eV": -1.46, "largest_move_of_a_slab_atom_Å": 0.07, "wavenumbers_cm-1": "1444i 101 113 133 151 189 215 268 291 300 327 336 355 412 423 458 503 535 584 605 629 783 824 867 896 930 954 973 1106 1123 1182 1282 1287 1311 1339 1371 1390 1399 1462 2443 2945 2959 3037 3047 3057", "structure_Å": "C1 0.00 0.00 2.38; H2 -0.73 -0.65 2.89; H3 -1.06 0.66 1.66; H4 0.20 0.92 2.95; C5 1.24 -0.76 2.09; O6 1.18 -2.07 2.03; C7 2.53 -0.08 2.19; H8 2.51 0.92 2.63; C9 3.81 -0.75 2.20; C10 5.01 0.03 2.67; H11 4.81 1.08 2.91; H12 5.45 -0.49 3.54; H13 5.91 -0.02 1.96; O14 3.98 -2.04 2.06; O15 -2.25 1.37 1.56; Ru(s) -0.02 0.10 0.07; Ru(s) 1.32 -2.29 0.00; Ru(s) 2.71 0.13 0.02; Ru(s) 5.43 0.11 0.02; Ru(s) 4.06 -2.27 0.02; Ru(s) -2.72 0.12 0.02; Ru(s) -1.41 2.44 0.04"}}, "run_times": ["a search for a fragment's poses with the learned potential PET-MAD (78 atoms): 223 s on 16 vCPUs (AMD EPYC).", "a search for a step's saddles with the learned potential PET-MAD (79 atoms): 551 s on 16 vCPUs (AMD EPYC).", "rev-vdW-DF2 search for a saddle and its ends in our DFT code, with the learned potential PET-MAD choosing the steps, 2 runs (79 atoms): 493 to 897 s each on 16 vCPUs (AMD EPYC).", "rev-vdW-DF2 relaxation of a slab in our DFT code (64 atoms): 29 s on 16 vCPUs (AMD EPYC).", "rev-vdW-DF2 single point on a slab in our DFT code, with a search for lower electronic states, 3 runs (64 to 79 atoms): 18 to 360 s each on 16 vCPUs (AMD EPYC).", "r²SCAN+rVV10 single point on a slab in our DFT code, with a search for lower electronic states, 2 runs (64 to 79 atoms): 115 to 199 s each on 16 vCPUs (AMD EPYC).", "optB88-vdW single point on a slab in our DFT code, with a search for lower electronic states, 2 runs (64 to 79 atoms): 35 to 75 s each on 16 vCPUs (AMD EPYC).", "RPBE single point on a slab in our DFT code, with a search for lower electronic states, 2 runs (64 to 79 atoms): 31 to 64 s each on 16 vCPUs (AMD EPYC).", "searches for saddles and their ends with a learned potential, and not DFT (79 atoms): 17 s on one shared H100.", "rev-vdW-DF2 force constants of an adsorbate by finite differences in our DFT code, 3 runs (79 atoms): 478 to 633 s each on 16 vCPUs (AMD EPYC)."]}